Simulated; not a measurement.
{"formula": "MgAg2Bi", "space_group": "P4/mmm", "property": "relaxed structure and formation energy", "method": {"name": "r²SCAN", "program": "our DFT code", "known_error": "On compounds other than oxides and halides in our tests, it missed measured formation enthalpies by 0.06 eV per atom and volumes by 1.6% on average. Its competing phases and elements may have used any of our builds. Put on one zero, their energies agreed within 0.13 meV per atom in nine of ten, but about one magnetic run in fifty ended in another state."}, "notes": ["A learned potential took the relaxation's first steps, and DFT finished it. No distortion of lower symmetry was looked for, except any that an order of spins or orbitals brings, so the crystal may be unstable against one.", "The values with spin–orbit coupling rest on a further run, with no atom moved. All the others leave it out. In our tests on six compounds, our DFT code and VASP differed by 0.01 eV per atom on average in the coupling's effect on the formation energy.", "The hull is built from a list of measured and predicted phases of these elements, in the same method. Most of those were relaxed by a learned potential and then loosely by DFT, which in a few left the potential's cell as it was.", "In our tests the cohesive energies of 22 transition metals missed by 0.4 eV per atom on average, and a compound carries its elements' errors in proportion.", "Without spin–orbit coupling, which lowers free atoms of Tl, Pb, Bi and Po, the cohesive energy is too high.", "The states at the Fermi level are averaged over about 0.1 eV.", "The formation energy is relative to hcp Mg, fcc Ag and rhombohedral Bi.", "Our list of phases has no other structure of this formula, so none was compared."], "structure": {"cell": {"a": 3.619, "c": 6.509}, "sites": [["Mg", "1a", 0, 0, 0], ["Ag", "2h", 0.5, 0.5, 0.2135], ["Bi", "1b", 0, 0, 0.5]], "relaxed_in": "r²SCAN", "before_relaxation": {"source": "a calculated one from the Alexandria database", "space_group": "P4/mmm", "cell": {"a": 3.546, "c": 6.936}, "sites": [["Mg", "1a", 0, 0, 0], ["Ag", "2h", 0.5, 0.5, 0.2085], ["Bi", "1b", 0, 0, 0.5]]}}, "values": {"formation_energy_eV_per_atom": -0.025, "energy_above_hull_meV_per_atom": 110, "cohesive_energy_eV_per_atom": 2.46, "band_gap_eV": 0.0, "states_at_fermi_level_per_eV_per_atom": 0.21, "unenhanced_sommerfeld_coefficient_mJ_per_K2_per_mol_of_atoms": 0.49, "density_g_per_cm3": 8.75, "volume_Å3_per_atom": 21.31, "magnetic_order": "none", "formation_energy_with_spin_orbit_eV_per_atom": -0.007, "band_gap_with_spin_orbit_eV": 0.0, "states_at_fermi_level_with_spin_orbit_per_eV_per_atom": 0.24, "dimensions_of_bonding": 3, "is_polar": false, "nearest_neighbours_Å": {"Ag–Ag": 2.78, "Mg–Ag": 2.91, "Ag–Bi": 3.17}, "neighbours": {"Mg": "8 Ag at 2.91 Å and 2 Bi at 3.25 Å", "Ag": "1 Ag at 2.78 Å, 4 Mg at 2.91 Å and 4 Bi at 3.17 Å", "Bi": "8 Ag at 3.17 Å, 2 Mg at 3.25 Å and 4 Bi at 3.62 Å"}, "shortest_distances_of_other_pairs_Å": {"Mg–Mg": 3.62}, "lowest_mixture_of_other_formulas": [{"formula": "Ag", "share_of_atoms": 0.5}, {"formula": "Mg3Bi2", "space_group": "Ia-3", "share_of_atoms": 0.417, "formation_energy_eV_per_atom": -0.324, "structure_is_from": "the Materials Project"}, {"formula": "Bi", "share_of_atoms": 0.083}], "energy_above_that_mixture_meV_per_atom": 110}, "notes_on_the_results": {"notes": ["No lower state came from starting with parallel spins."]}, "run_times": {"relaxation_and_ground_state": ["The learned potential PET-MAD, first guess at the structure, which DFT may not use (4 atoms): 14 s on 4 vCPUs (Intel Xeon).", "Our DFT code, r²SCAN single point, 4 runs (4 atoms): from 6 s (384 k-points, light settings) to 8 s (100 k-points, spin-polarised) on 4 vCPUs (AMD EPYC), summing to 28 s.", "Our DFT code, r²SCAN relaxation (4 atoms, 432 k-points, 8 steps): 17 s on 4 vCPUs (AMD EPYC).", "Our DFT code, r²SCAN relaxation (4 atoms, 2,268 k-points, 5 steps): 10 s on 16 vCPUs (AMD EPYC).", "Our DFT code, r²SCAN single point with band energies (4 atoms, 512 k-points, bands at 233 k-points): 10 s on 4 vCPUs (AMD EPYC).", "Our DFT code, r²SCAN single point with density of states (4 atoms, 1,728 k-points): 12 s on 4 vCPUs (AMD EPYC).", "Our DFT code, r²SCAN+SOC single point with density of states (4 atoms, 1,728 k-points): 20 s on 16 vCPUs (AMD EPYC).", "Together these used 13 vCPU-minutes."]}}